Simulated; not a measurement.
{"material": "amorphous SiO₂/largely crystalline HfO₂ with an oxide layer of P, at 10.9×10¹⁴ cations/cm²", "family": "thinner and thicker dipole layers between amorphous silica and largely crystalline hafnia", "design": {"dopant": "P", "codopant": null, "share": 50, "cations": 12}, "added_cations_1e14_per_cm2": {"P": 10.88}, "method": "Learned potentials made this structure. NEP89 quenched the two films, and PET-MAD relaxed them, and then, with every mass set to 25 u, melted the middle of the stack at 5000 K, held it at 3200 K for 4.5 ps, cooled it to 1400 K in 9 ps and then to 100 K, and relaxed it. r²SCAN at 500 eV (PAW, Γ point, dipole correction) then relaxed it for up to 12 steps, towards 0.12 eV/Å. Atoms tagged 0 stayed where the potentials put them, and those tagged 2 moved as one body. The undoped stacks' and crystalline oxides' values were calculated beforehand in the DFT code, with the same PAW files. A threshold shift is the vacuum step of a blank, which is the same stack with a layer of HfO₂, less this stack's. In trials with P alone, at eight cations a cell, no chain of bonds joined the silica to the hafnia in 3 of 16 cells. The shift of such a cell is that of two separate faces with the oxide between them, and not of a bonded gate stack. The blank's layer has as many cations as this one. What HSE06 adds to the blank is taken from a blank with eight. No cell was tested for whether bonds still join the silica to the hafnia.", "check_against_measurements": "At this dose the method failed its check. With La, Al and Y, mean shifts from the blank were 0.37 V off, where predicting no shift gives 0.29, though the three came out in the measured order. From the stack with no layer, which wasn't the check's zero, they were 0.20 V off. The measured values were interpolated or scaled from other doses, and the other elements and quantities are unchecked at this one. No measured shift was compared for P.", "limits": "There is no silicon channel, gate metal or fixed charge, and the layer was put at the interface by hand. The potentials have no explicit long-range electrostatics. PET-MAD's energies favour large dipoles more than r²SCAN's do, so it probably exaggerates differences between layers. The slab's free faces can set its gap. The melt's height is fixed by an assumed volume for each oxide, which the added thickness mostly repeats.", "note": "This is one small glass. Its step scatters from glass to glass by 0.6 to 1.2 V, depending on the layer, so only the mean of many is a prediction. A state's shares are as the DFT code divides it among the atoms, and another division would give other shares.", "zero_of_the_shifts": "The blank only adds HfO₂ to HfO₂, which should shift nothing, yet its vacuum step lies 0.41 ± 0.05 V from that of the stack with no layer, for an unknown cause. So the zero of these shifts is unsure by about that much, and those from the blank were mostly more negative than the measured ones.", "threshold_shift_of_all_cells_V": {"mean": -1.039, "standard_error": 0.156, "cells": 119, "mean_from_the_stack_with_no_layer": -0.634}, "r2SCAN": {"vacuum_step_hafnia_less_silica_eV": -3.42, "slab_gap_eV": 2.056, "highest_filled_state_shares": {"O": 0.96, "Si": 0.04, "Hf": 0.0, "P": 0.0}, "lowest_empty_state_shares": {"O": 0.4, "Si": 0.0, "Hf": 0.6, "P": 0.0}, "threshold_shift_V": 1.703, "largest_force_left_eV_per_angstrom": 0.733, "dopants": {"P": {"effective_coordination_number": 3.87, "oxygen_bond_angstrom": 1.534, "share_of_its_oxygens_on_Si": 0.24, "share_of_its_oxygens_on_Hf": 0.49}}, "Si_O_Si_bridges": 44, "oxygens_on_one_Si": 10, "O_O_bonds": 0}, "structure_from_the_learned_potentials": {"cell_angstrom": [10.5, 10.5, 32.0], "elements": "O O Si O O O O O O Si Si Si Si O O Si O Si O O O Si Si O O Si O O Si O O O O Si O Si Si O O Si O O O O O O O O Si O O O Si O O O O Si Si Si Si O Si Si O O O O O Si O O Hf O O Hf O Hf Hf O O O Hf Hf O O Hf O Hf O Hf O O O Hf O Hf O O O O O Hf O O O O O O O O O O O O O O O O Hf O O Hf Hf O O O Hf O O Hf Hf O O O Hf O O Hf Hf O Hf Hf Hf O O O P O O O P P O P O O O O O O O P O P O O P P P O O O O O O O O O O O P P O O P", "tags": "110010010100100011101110111010101001111001101001011001010110000100111010212121212121211122222212111112212222111211112111111211222211222212212122111111111111111111111111111111111111111111", "positions_angstrom": [[10.374, 1.891, 12.816], [4.254, 8.509, 9.74], [0.344, 5.976, 6.096], [9.718, 9.804, 5.285], [4.013, 3.332, 10.388], [4.152, 6.838, 7.783], [7.251, 0.693, 5.169], [10.189, 4.541, 12.165], [0.529, 8.757, 7.403], [6.931, 9.795, 11.235], [0.458, 9.596, 8.776], [3.5, 6.407, 6.356], [7.046, 6.003, 10.319], [6.832, 5.11, 6.646], [0.654, 3.058, 7.828], [5.507, 4.121, 6.515], [6.949, 10.187, 9.655], [9.644, 8.778, 11.53], [7.932, 5.801, 8.966], [6.113, 8.684, 7.789], [1.308, 2.353, 10.34], [5.402, 3.509, 9.627], [9.454, 5.98, 12.336], [4.323, 5.068, 5.899], [10.036, 9.765, 12.787], [0.601, 0.471, 12.885], [8.043, 5.883, 11.579], [5.189, 3.599, 8.023], [1.365, 1.997, 8.753], [5.562, 2.706, 5.643], [6.16, 7.315, 10.419], [8.28, 10.356, 7.372], [7.328, 0.658, 12.001], [6.818, 10.139, 8.056], [4.544, 0.043, 5.253], [2.965, 2.094, 10.504], [4.046, 2.846, 13.149], [5.576, 9.236, 11.872], [9.923, 9.23, 9.966], [5.759, 1.071, 5.806], [3.595, 9.379, 7.403], [3.145, 8.636, 11.726], [6.423, 2.371, 10.226], [9.48, 6.137, 7.026], [2.9, 2.267, 12.206], [8.721, 3.647, 7.376], [3.735, 7.748, 5.394], [2.949, 1.868, 8.712], [0.486, 8.895, 5.769], [8.05, 3.076, 12.287], [10.236, 7.294, 11.824], [1.92, 6.02, 6.574], [4.563, 8.34, 8.207], [9.408, 3.693, 14.492], [1.916, 9.595, 5.324], [5.969, 4.835, 10.3], [0.292, 7.362, 5.2], [4.792, 7.973, 11.213], [6.81, 2.159, 11.802], [8.717, 0.44, 5.901], [3.476, 9.358, 5.775], [0.119, 4.393, 5.617], [10.071, 3.192, 6.612], [9.532, 3.247, 12.882], [9.642, 1.796, 5.899], [0.574, 0.648, 8.399], [3.585, 0.457, 10.598], [1.509, 0.0, 11.648], [5.548, 2.429, 12.779], [8.234, 5.179, 7.513], [8.06, 8.71, 11.598], [5.866, 0.78, 7.402], [6.599, 5.918, 25.304], [1.193, 7.252, 20.158], [4.85, 7.032, 25.013], [7.06, 7.37, 19.317], [6.598, 4.545, 26.776], [5.052, 6.678, 22.575], [1.352, 3.255, 26.404], [4.171, 10.496, 18.224], [3.101, 4.546, 26.775], [6.158, 9.076, 18.785], [8.35, 8.505, 26.4], [0.734, 0.908, 19.547], [1.353, 9.76, 24.818], [1.687, 10.175, 20.843], [8.381, 4.176, 22.813], [0.078, 0.638, 23.096], [3.099, 5.918, 25.302], [3.1, 9.795, 26.776], [10.1, 0.672, 25.3], [10.1, 4.548, 26.777], [3.1, 2.105, 26.831], [6.6, 7.355, 26.829], [1.822, 9.514, 22.621], [1.352, 4.509, 24.82], [2.215, 7.5, 18.446], [7.219, 3.491, 19.57], [0.933, 2.209, 20.946], [9.546, 2.372, 19.016], [6.908, 5.837, 23.064], [8.348, 4.51, 24.821], [8.35, 3.254, 26.404], [9.999, 3.206, 23.297], [10.1, 2.107, 26.828], [3.099, 7.354, 26.827], [4.85, 1.783, 25.014], [10.1, 7.358, 26.828], [6.386, 8.114, 23.495], [3.072, 5.933, 23.186], [9.696, 5.35, 16.32], [8.348, 9.759, 24.816], [7.521, 9.398, 21.75], [9.621, 5.953, 22.85], [6.584, 3.363, 22.911], [1.55, 4.835, 21.497], [8.35, 7.034, 25.013], [3.678, 8.479, 22.591], [3.112, 3.405, 22.714], [5.037, 2.387, 22.678], [8.537, 6.994, 20.702], [4.917, 10.248, 20.627], [9.156, 10.459, 21.708], [6.6, 0.669, 25.304], [10.054, 8.703, 22.485], [6.155, 0.79, 23.132], [10.099, 9.798, 26.77], [1.351, 8.505, 26.4], [4.85, 9.756, 24.819], [1.352, 1.786, 25.013], [8.257, 7.63, 22.7], [1.164, 2.386, 22.855], [4.851, 4.507, 24.818], [6.601, 2.105, 26.83], [6.601, 9.796, 26.775], [4.851, 8.502, 26.403], [3.292, 5.654, 18.711], [8.35, 1.786, 25.013], [3.1, 0.669, 25.304], [10.379, 5.988, 20.763], [1.35, 7.035, 25.012], [5.488, 9.555, 22.489], [10.099, 5.92, 25.304], [4.851, 3.254, 26.402], [3.329, 7.517, 16.731], [1.888, 9.281, 9.591], [5.148, 2.504, 20.66], [2.939, 4.841, 22.09], [4.536, 6.598, 12.174], [3.838, 6.581, 14.552], [1.526, 0.551, 14.249], [5.856, 2.656, 19.3], [4.476, 6.884, 15.927], [8.489, 7.03, 17.855], [4.626, 5.197, 18.16], [4.211, 5.14, 21.299], [2.121, 5.934, 12.814], [6.183, 1.47, 18.534], [4.911, 3.68, 18.478], [3.039, 0.23, 16.112], [9.66, 10.281, 19.883], [3.815, 8.359, 19.408], [8.751, 5.018, 15.031], [7.353, 4.922, 15.42], [2.64, 9.772, 10.861], [5.774, 7.536, 15.984], [4.584, 5.342, 16.614], [8.634, 2.891, 20.073], [2.756, 0.21, 17.596], [3.537, 5.888, 13.132], [5.838, 5.937, 18.715], [3.924, 10.186, 13.844], [5.855, 7.484, 21.015], [9.155, 6.114, 13.982], [2.15, 1.499, 18.11], [4.121, 4.455, 13.404], [0.49, 7.187, 17.35], [10.103, 5.389, 18.802], [1.8, 9.601, 18.032], [3.55, 2.115, 14.6], [9.133, 4.17, 20.827], [3.073, 0.62, 14.544], [4.788, 9.51, 19.311], [2.93, 0.73, 23.149], [8.33, 1.913, 21.222], [9.795, 6.275, 17.583]]}, "structure_after_r2SCAN": {"cell_angstrom": [10.5, 10.5, 32.0], "elements": "O O Si O O O O O O Si Si Si Si O O Si O Si O O O Si Si O O Si O O Si O O O O Si O Si Si O O Si O O O O O O O O Si O O O Si O O O O Si Si Si Si O Si Si O O O O O Si O O Hf O O Hf O Hf Hf O O O Hf Hf O O Hf O Hf O Hf O O O Hf O Hf O O O O O Hf O O O O O O O O O O O O O O O O Hf O O Hf Hf O O O Hf O O Hf Hf O O O Hf O O Hf Hf O Hf Hf Hf O O O P O O O P P O P O O O O O O O P O P O O P P P O O O O O O O O O O O P P O O P", "tags": "110010010100100011101110111010101001111001101001011001010110000100111010212121212121211122222212111112212222111211112111111211222211222212212122111111111111111111111111111111111111111111", "positions_angstrom": [[10.325, 1.904, 12.759], [4.264, 8.569, 9.738], [0.344, 5.976, 6.096], [9.718, 9.804, 5.285], [3.941, 3.42, 10.364], [4.152, 6.838, 7.783], [7.251, 0.693, 5.169], [10.175, 4.566, 12.164], [0.529, 8.757, 7.403], [6.907, 9.787, 11.236], [0.458, 9.596, 8.776], [3.5, 6.407, 6.356], [7.016, 5.972, 10.3], [6.832, 5.11, 6.646], [0.654, 3.058, 7.828], [5.507, 4.121, 6.515], [6.951, 10.175, 9.663], [9.634, 8.779, 11.524], [7.914, 5.816, 8.96], [6.113, 8.684, 7.789], [1.297, 2.367, 10.34], [5.35, 3.485, 9.615], [9.415, 5.998, 12.308], [4.323, 5.068, 5.899], [10.011, 9.773, 12.785], [0.563, 0.49, 12.833], [8.014, 5.91, 11.567], [5.189, 3.599, 8.023], [1.363, 1.996, 8.75], [5.562, 2.706, 5.643], [6.064, 7.232, 10.42], [8.28, 10.356, 7.372], [7.254, 0.649, 12.033], [6.818, 10.139, 8.056], [4.544, 0.043, 5.253], [2.952, 2.127, 10.494], [4.047, 2.92, 13.166], [5.583, 9.185, 11.899], [9.931, 9.227, 9.976], [5.759, 1.071, 5.806], [3.595, 9.379, 7.403], [3.121, 8.63, 11.708], [6.262, 2.258, 10.212], [9.48, 6.137, 7.026], [2.906, 2.346, 12.22], [8.721, 3.647, 7.376], [3.735, 7.748, 5.394], [2.948, 1.856, 8.726], [0.486, 8.895, 5.769], [8.028, 3.072, 12.092], [10.24, 7.299, 11.849], [1.92, 6.02, 6.574], [4.563, 8.34, 8.207], [9.206, 3.646, 14.384], [1.916, 9.595, 5.324], [6.046, 4.72, 10.341], [0.292, 7.362, 5.2], [4.745, 7.978, 11.21], [6.742, 2.141, 11.758], [8.717, 0.44, 5.901], [3.476, 9.358, 5.775], [0.119, 4.393, 5.617], [10.071, 3.192, 6.612], [9.462, 3.242, 12.772], [9.642, 1.796, 5.899], [0.574, 0.648, 8.399], [3.578, 0.489, 10.644], [1.486, 0.004, 11.626], [5.554, 2.515, 12.8], [8.234, 5.179, 7.513], [8.05, 8.708, 11.587], [5.866, 0.78, 7.402], [6.456, 5.842, 25.102], [1.167, 7.192, 20.0], [4.707, 6.956, 24.811], [6.852, 7.234, 18.832], [6.455, 4.469, 26.574], [4.91, 6.631, 22.305], [1.209, 3.178, 26.202], [4.101, 10.439, 18.072], [2.958, 4.47, 26.572], [6.127, 9.095, 18.717], [8.208, 8.429, 26.198], [0.61, 0.839, 19.28], [1.21, 9.684, 24.615], [1.489, 10.105, 20.663], [8.301, 4.061, 22.61], [-0.052, 0.52, 22.894], [2.956, 5.842, 25.099], [2.957, 9.719, 26.574], [9.957, 0.596, 25.098], [9.957, 4.472, 26.574], [2.958, 2.029, 26.628], [6.458, 7.278, 26.626], [1.669, 9.389, 22.403], [1.209, 4.433, 24.618], [2.177, 7.378, 18.28], [7.128, 3.369, 19.418], [0.82, 2.109, 20.715], [9.456, 2.311, 18.803], [6.745, 5.751, 22.844], [8.206, 4.434, 24.619], [8.208, 3.178, 26.201], [9.904, 3.105, 23.125], [9.957, 2.03, 26.626], [2.956, 7.278, 26.624], [4.707, 1.707, 24.811], [9.957, 7.281, 26.626], [6.232, 8.034, 23.301], [2.922, 5.861, 22.989], [9.726, 5.236, 16.183], [8.206, 9.683, 24.614], [7.419, 9.397, 21.619], [9.44, 5.878, 22.614], [6.51, 3.266, 22.834], [1.403, 4.757, 21.312], [8.207, 6.958, 24.81], [3.56, 8.387, 22.373], [2.958, 3.329, 22.553], [4.924, 2.366, 22.606], [8.371, 6.923, 20.358], [4.734, 10.171, 20.482], [9.111, 10.318, 21.454], [6.457, 0.593, 25.101], [9.957, 8.541, 22.174], [6.008, 0.734, 22.967], [9.956, 9.722, 26.567], [1.208, 8.429, 26.198], [4.707, 9.68, 24.617], [1.209, 1.71, 24.811], [8.003, 7.504, 22.332], [1.047, 2.254, 22.617], [4.708, 4.431, 24.616], [6.458, 2.028, 26.627], [6.458, 9.72, 26.573], [4.708, 8.426, 26.2], [3.159, 5.461, 18.607], [8.207, 1.709, 24.81], [2.957, 0.593, 25.102], [10.251, 5.998, 20.574], [1.207, 6.958, 24.809], [5.374, 9.502, 22.306], [9.956, 5.844, 25.102], [4.708, 3.177, 26.2], [3.379, 7.304, 16.578], [1.895, 9.29, 9.584], [5.12, 2.377, 20.608], [2.784, 4.756, 21.911], [4.48, 6.617, 12.233], [4.804, 6.566, 14.647], [1.499, 0.621, 14.194], [5.8, 2.467, 19.235], [4.705, 6.703, 16.155], [8.488, 6.946, 17.623], [4.516, 4.93, 18.208], [4.068, 5.021, 21.125], [2.394, 6.372, 13.764], [6.158, 1.27, 18.508], [4.74, 3.396, 18.422], [3.069, 0.111, 15.932], [9.552, 10.203, 19.597], [3.824, 8.246, 19.166], [8.666, 4.989, 14.961], [7.302, 5.016, 15.474], [2.64, 9.789, 10.847], [5.869, 7.335, 16.837], [4.664, 5.153, 16.664], [8.57, 2.815, 19.89], [2.701, 0.101, 17.39], [3.777, 6.043, 13.452], [5.695, 5.577, 18.921], [3.903, 10.312, 13.631], [5.854, 7.449, 20.831], [9.065, 6.104, 13.946], [2.064, 1.389, 17.871], [4.105, 4.52, 13.502], [0.475, 7.134, 17.166], [10.101, 5.345, 18.644], [1.779, 9.472, 17.843], [3.534, 2.159, 14.61], [9.057, 4.111, 20.617], [3.054, 0.681, 14.403], [4.725, 9.469, 19.152], [2.76, 0.641, 22.962], [8.312, 1.841, 21.054], [9.8, 6.194, 17.404]]}, "run_times": ["melt and quench of 2 cells with the learned potential PET-MAD, 64 runs (186 atoms): 3,452 to 8,199 s each on 4 vCPUs (AMD EPYC, Intel Xeon).", "r²SCAN relaxation, 126 runs (186 atoms): 158 to 898 s each on 16 vCPUs (AMD EPYC, Intel Xeon).", "HSE06 single point, 4 runs (186 atoms): 742 to 1,096 s each on 16 vCPUs (AMD EPYC)."]}